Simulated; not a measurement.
{"formula": "C8H8S4", "space_group": "P2_1/c", "property": "electric field gradients and quadrupole couplings", "method": {"name": "r²SCAN+rVV10", "program": "dft", "known_error": "In our tests on 74 crystals, 83 quadrupole couplings of various elements lay typically 10% from the measured ones, and within 25% four times in five, though small ones can be far off."}, "notes": ["The gradients are for atoms at rest. Vzz is the tensor's principal value of largest size. A coupling is the size of eQVzz/h, for the isotope's tabulated quadrupole moment Q (Stone, IAEA, INDC(NDS)-0833, 2021). A site's number counts its element's sites in the structure's order.", "Our tests had no ²H. Where water or a CH₃, NH₃ or NH₄ group turns, a measured coupling is an average, and can be far smaller.", "The remaining notes are on the crystal's structure and ground state.", "In a crystal of molecules, the gap in r²SCAN+rVV10 was typically 35 to 45% narrower than by G₀W₀ in our tests."], "caution": "Some of these results are doubtful; see the notes after them.", "values": {"sites": {"C1": {"Vzz_1e21_V_per_m2": 1.67, "asymmetry": 0.18}, "C2": {"Vzz_1e21_V_per_m2": -1.68, "asymmetry": 0.52}, "C3": {"Vzz_1e21_V_per_m2": -1.83, "asymmetry": 0.19}, "C4": {"Vzz_1e21_V_per_m2": -2.25, "asymmetry": 0.5}, "C5": {"Vzz_1e21_V_per_m2": 1.38, "asymmetry": 0.64}, "C6": {"Vzz_1e21_V_per_m2": 1.22, "asymmetry": 0.06}, "C7": {"Vzz_1e21_V_per_m2": 0.93, "asymmetry": 0.92}, "C8": {"Vzz_1e21_V_per_m2": 0.84, "asymmetry": 0.27}, "H1": {"Vzz_1e21_V_per_m2": 2.77, "asymmetry": 0.04, "isotope": "2H", "quadrupole_coupling_size_MHz": 0.191, "highest_NQR_line_MHz": 0.145}, "H2": {"Vzz_1e21_V_per_m2": 2.72, "asymmetry": 0.04, "isotope": "2H", "quadrupole_coupling_size_MHz": 0.188, "highest_NQR_line_MHz": 0.143}, "H3": {"Vzz_1e21_V_per_m2": 2.68, "asymmetry": 0.02, "isotope": "2H", "quadrupole_coupling_size_MHz": 0.185, "highest_NQR_line_MHz": 0.14}, "H4": {"Vzz_1e21_V_per_m2": 2.68, "asymmetry": 0.03, "isotope": "2H", "quadrupole_coupling_size_MHz": 0.185, "highest_NQR_line_MHz": 0.14}, "H5": {"Vzz_1e21_V_per_m2": 2.8, "asymmetry": 0.03, "isotope": "2H", "quadrupole_coupling_size_MHz": 0.194, "highest_NQR_line_MHz": 0.147}, "H6": {"Vzz_1e21_V_per_m2": 2.84, "asymmetry": 0.05, "isotope": "2H", "quadrupole_coupling_size_MHz": 0.196, "highest_NQR_line_MHz": 0.149}, "H7": {"Vzz_1e21_V_per_m2": 2.73, "asymmetry": 0.03, "isotope": "2H", "quadrupole_coupling_size_MHz": 0.188, "highest_NQR_line_MHz": 0.142}, "H8": {"Vzz_1e21_V_per_m2": 2.74, "asymmetry": 0.03, "isotope": "2H", "quadrupole_coupling_size_MHz": 0.189, "highest_NQR_line_MHz": 0.143}, "S1": {"Vzz_1e21_V_per_m2": 17.3, "asymmetry": 0.67, "Vzz_axis": "at 38° to its shortest bond (to C)", "isotope": "33S", "quadrupole_coupling_size_MHz": 29.1, "highest_NQR_line_MHz": 15.6}, "S2": {"Vzz_1e21_V_per_m2": 18.9, "asymmetry": 0.74, "Vzz_axis": "at 38° to its shortest bond (to C)", "isotope": "33S", "quadrupole_coupling_size_MHz": 31.7, "highest_NQR_line_MHz": 17.2}, "S3": {"Vzz_1e21_V_per_m2": 18.6, "asymmetry": 0.71, "Vzz_axis": "at 43° to its shortest bond (to C)", "isotope": "33S", "quadrupole_coupling_size_MHz": 31.1, "highest_NQR_line_MHz": 16.8}, "S4": {"Vzz_1e21_V_per_m2": 18.8, "asymmetry": 0.9, "Vzz_axis": "towards a neighbouring C", "isotope": "33S", "quadrupole_coupling_size_MHz": 31.6, "highest_NQR_line_MHz": 17.8}}}, "structure": {"cell": {"a": 9.198, "b": 10.12, "c": 10.291, "beta": 101.59}, "sites": [["C", "4e", 0.0221, 0.1258, 0.3775], ["C", "4e", 0.0896, 0.6983, 0.085], ["C", "4e", 0.1555, 0.1873, 0.0258], ["C", "4e", 0.2289, 0.5305, 0.1987], ["C", "4e", 0.2343, 0.6451, 0.1282], ["C", "4e", 0.3544, 0.0559, 0.7611], ["C", "4e", 0.369, 0.7056, 0.0911], ["C", "4e", 0.3797, 0.6723, 0.9481], ["H", "4e", 0.2783, 0.7002, 0.8783], ["H", "4e", 0.335, 0.1591, 0.7311], ["H", "4e", 0.3631, 0.6869, 0.6019], ["H", "4e", 0.3733, 0.052, 0.8696], ["H", "4e", 0.3961, 0.5662, 0.9371], ["H", "4e", 0.4558, 0.024, 0.731], ["H", "4e", 0.4693, 0.6735, 0.1598], ["H", "4e", 0.4719, 0.7252, 0.9193], ["S", "4e", 0.0331, 0.6672, 0.4847], ["S", "4e", 0.0482, 0.0122, 0.7098], ["S", "4e", 0.2005, 0.1819, 0.4313], ["S", "4e", 0.2828, 0.0886, 0.1132]], "relaxed_in": "r²SCAN+rVV10", "starting_structure": "a measured one from the Crystallography Open Database"}, "ground_state": {"method": "r²SCAN+rVV10", "program": "dft", "energy_above_hull_meV_per_atom": 143, "magnetic_order": "none"}, "notes_on_the_results": {"notes": ["By Löwdin's projections, S2's p orbital along the axis of Vzz holds 0.94 electrons, and the two across it 1.51 each on average; S3's p orbital along the axis of Vzz holds 0.92 electrons, and the two across it 1.49 each on average; S4's p orbital along the axis of Vzz holds 1.06 electrons, and the two across it 1.67 each on average. These counts move charge from anions to cations, so they compare only between sites with like neighbours, and to about 0.03 electron. In our tests such counts followed large changes of a gradient, but not always those of about 10%.", "Where the asymmetry is near 1, Vzz's sign and axis say little.", "The remaining notes are on the crystal's structure and ground state.", "Its volume ends 8% smaller than in the measured structure from which it began. The calculation leaves out thermal and zero-point expansion."]}, "run_times": {"this_property": ["r²SCAN+rVV10 single point with electric field gradients (80 atoms, 40 k-points): 37 s on 16 vCPUs (Intel Xeon).", "r²SCAN+rVV10 single point (80 atoms, 40 k-points): 68 s on 16 vCPUs (Intel Xeon).", "Together these used 28 vCPU-minutes."]}}